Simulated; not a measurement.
{"formula": "Cs3Yb(SO4)3", "space_group": "Cc", "property": "surface energy and band edges", "of": {"face": "(1 1 0)", "terminations": ["CsO, with Cs at 0.68 Å beneath it as cut", "CsO, with Cs at 0.73 Å beneath it as cut"]}, "method": {"name": "r²SCAN on a slab", "program": "dft"}, "notes": ["The cut breaks 21.3 Cs–O (3.06 to 3.70 Å) bonds per nm², for the two new faces together.", "The slab's two sides differ, so its energy and stress are their means, and any pair of numbers is in the order of the terminations.", "The slab is bare and stoichiometric. A learned potential (PET-OMat) chose its cut and starting positions, from which r²SCAN relaxed it, with its middle held.", "The values leave out spin–orbit coupling.", "The remaining notes are on the crystal's structure and ground state.", "r²SCAN binds trivalent Yb too weakly, by about 0.6 eV for each Yb atom beyond its usual error, and divalent YbCl₂ by 0.4, in our tests against measurement. It also puts Yb's filled 4f levels too high, which narrows the gap of a compound of divalent Yb or closes it.", "Beside the open 4f shell of trivalent Ce, Eu or Yb, the gap in r²SCAN usually opens at the 4f levels, and was 4 to 8 times too narrow in our tests on five oxides.", "With spin–orbit coupling a gap in r²SCAN is usually too narrow, so it needn't be nearer the real one than the gap without.", "r²SCAN can choose the wrong magnetic order, or give one to a crystal that really has none."], "caution": "Some of these results are doubtful; see the notes after them.", "values": {"mean_surface_energy_J_per_m2": null, "ionisation_energy_eV": null, "electron_affinity_eV": null}, "structure": {"cell": {"a": 11.281, "b": 16.191, "c": 9.538, "beta": 124.26}, "sites": [["Cs", "4a", 0, 0.0674, 0], ["Cs", "4a", 0.0869, 0.2364, 0.3932], ["Cs", "4a", 0.2842, 0.3047, 0.0227], ["Yb", "4a", 0.4546, 0.0006, 0.1895], ["S", "4a", 0.2173, 0.4416, 0.6044], ["S", "4a", 0.2396, 0.1023, 0.7931], ["S", "4a", 0.41, 0.1597, 0.4043], ["O", "4a", 0.083, 0.1088, 0.6927], ["O", "4a", 0.109, 0.4269, 0.4184], ["O", "4a", 0.1352, 0.4559, 0.6828], ["O", "4a", 0.2611, 0.1705, 0.2613], ["O", "4a", 0.2799, 0.0355, 0.718], ["O", "4a", 0.2921, 0.0756, 0.9696], ["O", "4a", 0.3037, 0.4857, 0.1285], ["O", "4a", 0.3049, 0.3672, 0.6784], ["O", "4a", 0.3076, 0.1801, 0.7985], ["O", "4a", 0.4143, 0.1133, 0.5432], ["O", "4a", 0.4844, 0.2386, 0.4705], ["O", "4a", 0.4895, 0.1089, 0.3509]], "relaxed_in": "r²SCAN", "starting_structure": "a calculated one from the Materials Project", "slab": {"atoms": 114, "thickness_A": 24.2, "surface_cell": {"a": 9.54, "b": 9.87, "gamma": 108.8}}}, "ground_state": {"method": "r²SCAN", "program": "dft", "energy_above_hull_meV_per_atom": 0, "magnetic_order": "antiferromagnetic", "kind_of_order_is_decided_in_this_method": false}, "notes_on_the_results": {"notes": ["More than 3.5 Å below the face, neighbouring atoms move 0.5 Å against each other as the slab relaxes, so it may no longer be a piece of this crystal. So its figures are unreliable, and none is given as a value.", "The remaining notes are on the crystal's structure and ground state.", "The crystal's relaxation began in space group R3c with 38 atoms in the primitive cell, and didn't keep that symmetry.", "The magnetic order is undecided, since the lowest states are too close to rank with confidence.", "The gap depends on the order: in r²SCAN and on the same k-points, another state, with a net moment of 1.0 μB per formula unit, has a gap that is 0.06 eV narrower.", "The ground state's band edges weren't searched for again with spin–orbit coupling, so its gap with that may be too wide."], "on_the_method": {"known_error": "None applies, since it gives no value."}}, "run_times": {"this_property": ["The learned potential PET-OMat, first guess at the structure, which DFT may not use (38 atoms): 12 s on 4 vCPUs (Intel Xeon).", "The learned potential PET-OMat, screening and relaxations of candidate slabs, 5 runs: from 12 s (at most 96 atoms) to 12 min (at most 200 atoms, 7 faces) on 16 vCPUs (Intel Xeon), summing to 31 min.", "r²SCAN relaxation in a fixed cell, 9 runs (spin-polarised, cell with vacuum): from 3.6 min (76 atoms, 9 k-points, 7 steps) to 17 min (114 atoms, 9 k-points, 10 steps) on 16 vCPUs, summing to 89 min.", "r²SCAN relaxation in a fixed cell (190 atoms, 6 k-points, spin-polarised, cell with vacuum, 10 steps): 19 min on 32 vCPUs (AMD EPYC).", "r²SCAN single point, 18 runs (spin-polarised): from 71 s (76 atoms, 4 k-points, cell with vacuum) to 14 min (190 atoms, 6 k-points, cell with vacuum) on 16 vCPUs (AMD EPYC), summing to 79 min.", "r²SCAN single point with band energies, 7 runs (spin-polarised): from 40 s (38 atoms, 16 k-points, bands at 1 k-point) to 25 min (190 atoms, 6 k-points, bands at 14 k-points, cell with vacuum) on 16 vCPUs (AMD EPYC), summing to 58 min.", "HSE06 single point with band energies (38 atoms, 2×2×2 k-mesh, bands at 2 k-points, spin-polarised): 33 min on 32 vCPUs (AMD EPYC).", "HSE06 single point, with its SCF unconverged, 3 runs (76 atoms, 4 k-points, spin-polarised, cell with vacuum): 15 to 29 min each on 32 vCPUs (AMD EPYC), summing to 59 min.", "HSE06 single point (76 atoms, 4 k-points, spin-polarised, cell with vacuum): 12 h on 32 vCPUs (AMD EPYC).", "Together these used 505 vCPU-hours.", "These runs were for 5 cuts of its faces together."]}}